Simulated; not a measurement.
{"formula": "Zr5PdSb3", "space_group": "P6_3/mcm", "property": "Mössbauer parameters", "of": {"nucleus": "121Sb"}, "method": {"name": "r²SCAN", "program": "dft", "known_error": "In our tests its isomer shifts missed 16 measured ones by 0.5 mm/s on average, and its quadrupole couplings missed 83 measured ones of various elements, three of them Sb's, by 10% in the median."}, "notes": ["The parameters are for atoms at rest. Velocities are for the γ ray of 37.13 keV. The coupling is eQVzz, for the ground level's tabulated quadrupole moment Q of −543 mb (Stone, IAEA, INDC(NDS)-0833, 2021).", "The isomer shift is against InSb, from the density at the nucleus by a straight line that is fitted to the measured shifts of 16 sites. In our tests that line put InSb itself at +0.47 mm/s, and not at zero. How well it ranks similar crystals hasn't been tested.", "Spin–orbit coupling is left out, which can move the gradients at and beside Sb. In our tests it moved some heavy elements' by next to nothing, and Bi's in Bi₂Se₃ by over half."], "values": {"sites": {"Sb": {"isomer_shift_mm_per_s": 1.91, "quadrupole_coupling_mm_per_s": -1.5, "Vzz_1e21_V_per_m2": 3.42, "asymmetry": 0.31, "Vzz_axis": "along c"}}}, "structure": {"cell": {"a": 8.698, "c": 5.822}, "sites": [["Zr", "4d", "1/3", "2/3", 0], ["Zr", "6g", 0.2713, 0, 0.25], ["Pd", "2b", 0, 0, 0], ["Sb", "6g", 0.6166, 0, 0.25]], "relaxed_in": "r²SCAN", "starting_structure": "a calculated one from the Open Quantum Materials Database"}, "ground_state": {"method": "r²SCAN", "program": "dft", "energy_above_hull_meV_per_atom": 0, "magnetic_order": "none"}, "notes_on_the_results": {"notes": ["By Löwdin's projections, Sb's valence shell holds 1.49 s and 3.70 p electrons, of which the p orbital along the axis of Vzz holds 1.22 electrons, and the two across it 1.24 each on average. These counts move charge from anions to cations, so they compare only between sites with like neighbours, and to about 0.03 electron. In our tests an imbalance of under 0.2 electron followed the gradient poorly. In a few test crystals an s electron was worth about −19 mm/s of shift, and a p electron +1."]}, "run_times": {"this_property": ["r²SCAN single point with electric field gradients, 2 runs (18 atoms): 12 s (324 k-points) and 21 s (704 k-points) on 16 vCPUs (AMD EPYC).", "r²SCAN single point (18 atoms, 324 k-points): 18 s on 16 vCPUs (AMD EPYC).", "Together these used 14 vCPU-minutes."]}}